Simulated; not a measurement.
{"formula": "Zn5SeS4", "space_group": "P3m1", "property": "band gap", "method": {"name": "HSE06, without phonons or spin–orbit coupling, but for the values that name the coupling", "program": "dft", "known_error": "In our tests on 150 semiconductors to which it gave 1 to 4 eV, HSE06 missed the measured gap by 0.3 eV on average, and was up to about 1 eV too narrow in ionic ones."}, "notes": ["The change that spin–orbit coupling makes to the gap is from HSE06 made self-consistent with it.", "In our tests on 16 gaps under 4 eV, HSE06 with the coupling was 0.2 eV narrower than measured on average, and it can be 1 eV narrower in an ionic crystal."], "caution": "The crystal's structure or ground state is in some doubt; see the notes after the results.", "values": {"band_gap_eV": 2.74, "gap_type": "direct", "valence_top_at": "Γ", "conduction_bottom_at": "Γ", "least_direct_gap_eV": 2.74, "band_gap_with_spin_orbit_eV": 2.61, "least_direct_gap_with_spin_orbit_eV": 2.61}, "structure": {"cell": {"a": 3.845, "c": 31.56}, "sites": [["Zn", "1a", 0, 0, 0], ["Zn", "1a", 0, 0, 0.1965], ["Zn", "1a", 0, 0, 0.3933], ["Zn", "1a", 0, 0, 0.59], ["Zn", "1a", 0, 0, 0.7951], ["Zn", "1b", "1/3", "2/3", 0.0982], ["Zn", "1b", "1/3", "2/3", 0.2949], ["Zn", "1b", "1/3", "2/3", 0.4916], ["Zn", "1b", "1/3", "2/3", 0.688], ["Zn", "1b", "1/3", "2/3", 0.8929], ["Se", "1a", 0, 0, 0.7173], ["Se", "1a", 0, 0, 0.9222], ["S", "1a", 0, 0, 0.1224], ["S", "1a", 0, 0, 0.3191], ["S", "1a", 0, 0, 0.5158], ["S", "1b", "1/3", "2/3", 0.024], ["S", "1b", "1/3", "2/3", 0.2208], ["S", "1b", "1/3", "2/3", 0.4175], ["S", "1b", "1/3", "2/3", 0.6142], ["S", "1b", "1/3", "2/3", 0.8191]], "relaxed_in": "r²SCAN", "starting_structure": "a calculated one from the Alexandria database"}, "ground_state": {"method": "r²SCAN", "program": "dft", "energy_above_hull_meV_per_atom": 11, "band_gap_eV": 2.17, "magnetic_order": "none"}, "notes_on_the_results": {"notes": ["The remaining notes are on the crystal's structure and ground state.", "Another structure of this formula, one from the Materials Project in space group I-4m2, lies 5 meV per atom below the crystal."]}, "run_times": {"this_property": ["HSE06 single point with band energies, 2 runs (20 atoms, bands at 1 k-point): 34 s (25 k-points) and 44 s (36 k-points) on 16 vCPUs (AMD EPYC).", "r²SCAN+SOC single point with band energies (20 atoms, 25 k-points, with a search for the band edges over many further k-points): 16 s on 16 vCPUs (AMD EPYC).", "HSE06+SOC single point (20 atoms, 25 k-points): 93 s on 32 vCPUs (AMD EPYC).", "Together these used 75 vCPU-minutes."]}}